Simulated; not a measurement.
{"material": "Al₃Sc(111) on V-ended V₂AlC(0001) (211 MAX structure)", "family": "metal films on conducting carbides and nitrides", "design": {"metal": "Al3Sc(111)", "substrate": "V2AlC(0001):V"}, "interface": "Al₃Sc(111) on V-ended V₂AlC(0001) (211 MAX structure)", "metal_structure": "L1₂", "model": "A clean film on a clean face, at 0 K. It is strained to a common cell with at least six of its atoms to a layer, and never to a smaller one or a multiple of that, even where the two lattices match, so it usually meets the face at many different sites. The work of adhesion is the work to part them, or twice the metal's surface energy if that is less. The contact angle follows from it by the Young–Dupré equation.", "method": "r²SCAN+rVV10 with PAW at 450 eV, in the DFT code. The learned potential PET-MAD searched for the face's reconstruction and the film's placing, and DFT relaxed the lowest that it found, with the ceramic's lower half held and the film's outer layers rigid. There is no dipole correction. Each material's crystal and surface energy, and an insulator's band edges, were calculated once beforehand, and aren't among this design's timed runs.", "check_against_measurements": {"summary": "The work of adhesion was compared with published wetting, mostly read at second hand (Samsonov 1980, Xiao 1996, Nicholas 1998, Frage 2002, and others). Nearly all is of liquid drops, whose works were divided by 0.78, the median ratio of the liquids' measured tensions to the calculated surface energies. Only six pairs on these crystals were scored, too few for a verdict. Changes between Ag, Cu, Co and Ni on TiN were 0.89 J/m² off, against 1.68 for predicting none. The one change of substrate was 2.7 J/m² off, against a single doubtful angle for Co on ZrN, so the least change is supported only for a change of metal. On TiN and TiC, Ag, Cu, Co and Sn came out 0.5 to 1.2 J/m² too high. Pairs that reacted in the laboratory or were disputed were left out, though some are allowed here, such as Co on TiC. The angle was not scored, and the height is unchecked. Those six are all on the rock salt structure. Two that were found later, Cu on Mo₂C and Ag on Ti₂SnC, were missed by 0.1 and 0.2 J/m². The second was calculated to wet fully, so its value is just twice silver's surface energy. The other structures are unchecked, as are films of Sb, Bi and compounds.", "properties": {"work of adhesion": {"bar": "missed, with an error in a change of 1.30 J/m² where at most 0.45 was allowed, on 4 independent changes where 8 were needed", "least_change_taken_as_resolved": "1.5 J/m²"}}}, "known_limit": "The work to part is the strained film's, while the metal's surface energy is the unstrained one. The contact angle, the cap on the work of adhesion and any interface energy therefore mix the two, and may be biased where the strain changes the film's area by over 5%, as it does in this cell. The size of that bias wasn't calculated.", "warnings": ["This face's ending names its highest atoms, or an ionic crystal's highest cation, which needn't make up its whole outer plane.", "The film is perfectly ordered, and none of its elements is let gather at a face. Its contact angle is only formal."], "work_of_adhesion_J_per_m2": 3.0, "work_to_part_J_per_m2": 3.96, "work_to_part_before_sides_relax_J_per_m2": 4.22, "work_to_part_by_PET_MAD_J_per_m2": 3.78, "given_back_as_sides_relax_J_per_m2": {"film": 0.13, "ceramic": 0.12}, "contact_angle_degrees": 0, "metal_surface_energy_J_per_m2": 1.5, "ceramic_surface_energy_mean_of_both_faces_J_per_m2": 2.72, "first_layer_above_highest_ceramic_atom_angstrom": 2.25, "first_layer_to_nearest_ceramic_atom": {"Al–Al": {"least_angstrom": 6.76, "mean_angstrom": 6.76, "film_atoms": 9, "film_atoms_near_the_least": 9, "near_means_within_angstrom": 0.35}, "Al–V": {"least_angstrom": 2.53, "mean_angstrom": 2.58, "film_atoms": 9, "film_atoms_near_the_least": 9, "near_means_within_angstrom": 0.35}, "Al–C": {"least_angstrom": 3.42, "mean_angstrom": 3.51, "film_atoms": 9, "film_atoms_near_the_least": 9, "near_means_within_angstrom": 0.35}, "Sc–Al": {"least_angstrom": 6.79, "mean_angstrom": 6.93, "film_atoms": 3, "film_atoms_near_the_least": 3, "near_means_within_angstrom": 0.35}, "Sc–V": {"least_angstrom": 2.55, "mean_angstrom": 2.8, "film_atoms": 3, "film_atoms_near_the_least": 1, "near_means_within_angstrom": 0.35}, "Sc–C": {"least_angstrom": 3.51, "mean_angstrom": 3.76, "film_atoms": 3, "film_atoms_near_the_least": 1, "near_means_within_angstrom": 0.35}}, "in_the_top_angstrom_of_a_cell_of_the_bare_face": "1 V", "area_angstrom2": 93.4, "film_principal_strains": [0.0392, 0.0392], "angle_as_laid_between_film_shortest_in_plane_bond_and_face_shortest_repeat_degrees": 16.1, "k_mesh": [3, 3, 1], "crystals": ["V₂AlC is indexed in P63/mmc, with a = 2.880 Å, c = 13.098 Å, as DFT relaxed it. It started from the Materials Project's entry mp-1025497, which PET-MAD relaxed first.", "Al₃Sc is indexed in Pm-3m, with a = 4.079 Å, as DFT relaxed it. It started from the Materials Project's entry mp-2121, which PET-MAD relaxed first."], "structure_relaxed_by_PET_MAD": {"cell_angstrom": [[-7.2, -7.482, 0.0], [2.88, -9.977, 0.0], [0.0, 0.0, 31.388]], "elements": ["Al", "Al", "Al", "Al", "Al", "Al", "Al", "Al", "Al", "Al", "Al", "Al", "Al", "V", "V", "V", "V", "V", "V", "V", "V", "V", "V", "V", "V", "V", "C", "C", "C", "C", "C", "C", "C", "C", "C", "C", "C", "C", "C", "V", "V", "V", "V", "V", "V", "V", "V", "V", "V", "V", "V", "V", "Al", "Al", "Al", "Al", "Al", "Al", "Al", "Al", "Al", "Al", "Al", "Al", "Al", "V", "V", "V", "V", "V", "V", "V", "V", "V", "V", "V", "V", "V", "C", "C", "C", "C", "C", "C", "C", "C", "C", "C", "C", "C", "C", "V", "V", "V", "V", "V", "V", "V", "V", "V", "V", "V", "V", "V", "Al", "Al", "Al", "Al", "Al", "Al", "Al", "Al", "Al", "Sc", "Sc", "Sc", "Al", "Al", "Al", "Al", "Al", "Al", "Al", "Al", "Al", "Sc", "Sc", "Sc", "Al", "Al", "Al", "Al", "Al", "Al", "Al", "Al", "Al", "Sc", "Sc", "Sc", "Al", "Al", "Al", "Al", "Al", "Al", "Al", "Al", "Al", "Sc", "Sc", "Sc"], "positions_angstrom": [[-2.879, -13.303, 5.5], [-4.319, -10.809, 5.5], [-5.759, -8.315, 5.5], [-1.439, -10.809, 5.5], [-2.879, -8.315, 5.5], [-4.319, -5.821, 5.5], [0.001, -8.315, 5.5], [-1.439, -5.821, 5.5], [-2.879, -3.327, 5.5], [1.441, -5.821, 5.5], [0.001, -3.327, 5.5], [1.441, -10.809, 5.5], [-4.319, -15.797, 5.5], [-1.44, -14.133, 7.651], [-2.88, -11.639, 7.651], [-4.32, -9.145, 7.651], [-0.0, -11.639, 7.651], [-1.44, -9.145, 7.651], [-2.88, -6.651, 7.651], [1.44, -9.145, 7.651], [-0.0, -6.651, 7.651], [-1.44, -4.157, 7.651], [-4.32, -14.133, 7.651], [-5.76, -11.639, 7.651], [-0.0, -1.663, 7.651], [-5.76, -6.651, 7.651], [-2.88, -14.965, 8.779], [-4.32, -12.471, 8.779], [-5.76, -9.977, 8.779], [-1.44, -12.471, 8.779], [-2.88, -9.977, 8.779], [-4.32, -7.482, 8.779], [-0.0, -9.977, 8.779], [-1.44, -7.482, 8.779], [-2.88, -4.988, 8.779], [1.44, -7.482, 8.779], [-0.0, -4.988, 8.779], [-1.44, -2.494, 8.779], [-0.0, -0.0, 8.779], [-2.88, -13.302, 9.905], [-4.32, -10.808, 9.905], [-5.76, -8.314, 9.905], [-1.44, -10.808, 9.905], [-2.88, -8.314, 9.905], [-4.32, -5.82, 9.905], [0.0, -8.314, 9.905], [-1.44, -5.82, 9.905], [-2.88, -3.326, 9.905], [1.44, -5.82, 9.905], [0.0, -3.326, 9.905], [1.44, -10.808, 9.905], [-4.32, -15.796, 9.905], [-1.438, -14.141, 12.081], [-2.872, -11.651, 12.072], [-4.318, -9.145, 12.073], [0.004, -11.641, 12.077], [-1.446, -9.152, 12.077], [-2.889, -6.654, 12.081], [1.435, -9.141, 12.077], [-0.014, -6.656, 12.072], [-1.446, -4.157, 12.072], [-4.321, -14.14, 12.073], [-5.761, -11.642, 12.064], [0.002, -1.652, 12.072], [-5.759, -6.647, 12.081], [-2.882, -13.331, 14.257], [-4.292, -10.819, 14.227], [-5.738, -8.31, 14.257], [-1.433, -10.833, 14.262], [-2.883, -8.321, 14.263], [-4.32, -5.825, 14.281], [-0.022, -8.315, 14.261], [-1.461, -5.812, 14.255], [-2.879, -3.33, 14.261], [1.423, -5.846, 14.227], [-0.007, -3.307, 14.225], [1.454, -10.795, 14.261], [-4.321, -15.8, 14.263], [-2.901, -14.982, 15.416], [-4.318, -12.514, 15.356], [-5.727, -9.965, 15.354], [-1.432, -12.483, 15.387], [-2.875, -10.026, 15.369], [-4.3, -7.501, 15.416], [-0.001, -9.98, 15.38], [-1.454, -7.489, 15.386], [-2.881, -4.968, 15.414], [1.398, -7.47, 15.369], [-0.036, -4.976, 15.352], [-1.405, -2.472, 15.363], [2.885, -9.971, 15.39], [-1.476, -14.125, 16.529], [-2.892, -11.72, 16.539], [-4.261, -9.191, 16.544], [0.05, -11.656, 16.505], [-1.478, -9.182, 16.505], [-2.852, -6.628, 16.531], [1.429, -9.101, 16.505], [-0.063, -6.607, 16.536], [-1.438, -4.088, 16.536], [-4.382, -14.175, 16.543], [-5.761, -11.649, 16.314], [0.075, -1.645, 16.534], [-5.748, -6.694, 16.531], [-5.256, -19.719, 18.776], [-9.423, -15.42, 18.734], [-3.346, -13.447, 18.792], [-4.319, -16.496, 18.73], [-5.667, -22.794, 18.79], [-2.938, -10.534, 18.784], [-2.528, -18.582, 18.782], [-6.219, -14.605, 18.792], [-7.861, -20.383, 18.736], [-7.198, -17.442, 18.935], [-1.433, -15.782, 18.952], [-5.765, -11.607, 18.889], [-8.441, -18.686, 21.18], [-2.699, -17.048, 21.177], [-6.934, -12.92, 21.172], [-7.659, -15.745, 21.179], [-1.913, -14.055, 21.175], [-3.421, -19.928, 21.17], [-5.504, -17.896, 21.183], [-6.908, -23.722, 21.178], [-4.048, -11.992, 21.172], [-3.416, -9.089, 21.201], [-4.742, -14.928, 21.206], [-6.254, -20.836, 21.202], [-6.001, -16.197, 23.533], [-7.441, -22.016, 23.533], [-4.561, -10.377, 23.533], [-6.721, -19.107, 23.533], [-0.961, -17.444, 23.533], [-5.281, -13.287, 23.533], [-8.881, -17.028, 23.533], [-3.121, -15.365, 23.533], [-4.561, -21.185, 23.533], [-3.841, -18.275, 23.533], [-8.161, -14.118, 23.533], [-2.401, -12.456, 23.533], [-5.041, -19.522, 25.888], [-9.361, -15.366, 25.888], [-3.601, -13.703, 25.888], [-4.321, -16.612, 25.888], [-5.761, -22.432, 25.888], [-2.881, -10.793, 25.888], [-2.161, -18.691, 25.888], [-6.481, -14.534, 25.888], [-7.921, -20.354, 25.888], [-7.201, -17.444, 25.888], [-1.441, -15.781, 25.888], [-5.761, -11.624, 25.888]]}, "structure_relaxed_by_DFT": {"cell_angstrom": [[-7.2, -7.482, 0.0], [2.88, -9.977, 0.0], [0.0, 0.0, 31.388]], "elements": ["Al", "Al", "Al", "Al", "Al", "Al", "Al", "Al", "Al", "Al", "Al", "Al", "Al", "V", "V", "V", "V", "V", "V", "V", "V", "V", "V", "V", "V", "V", "C", "C", "C", "C", "C", "C", "C", "C", "C", "C", "C", "C", "C", "V", "V", "V", "V", "V", "V", "V", "V", "V", "V", "V", "V", "V", "Al", "Al", "Al", "Al", "Al", "Al", "Al", "Al", "Al", "Al", "Al", "Al", "Al", "V", "V", "V", "V", "V", "V", "V", "V", "V", "V", "V", "V", "V", "C", "C", "C", "C", "C", "C", "C", "C", "C", "C", "C", "C", "C", "V", "V", "V", "V", "V", "V", "V", "V", "V", "V", "V", "V", "V", "Al", "Al", "Al", "Al", "Al", "Al", "Al", "Al", "Al", "Sc", "Sc", "Sc", "Al", "Al", "Al", "Al", "Al", "Al", "Al", "Al", "Al", "Sc", "Sc", "Sc", "Al", "Al", "Al", "Al", "Al", "Al", "Al", "Al", "Al", "Sc", "Sc", "Sc", "Al", "Al", "Al", "Al", "Al", "Al", "Al", "Al", "Al", "Sc", "Sc", "Sc"], "positions_angstrom": [[-2.879, -13.303, 5.5], [-4.319, -10.809, 5.5], [-5.759, -8.315, 5.5], [-1.439, -10.809, 5.5], [-2.879, -8.315, 5.5], [-4.319, -5.821, 5.5], [0.001, -8.315, 5.5], [-1.439, -5.821, 5.5], [-2.879, -3.327, 5.5], [1.441, -5.821, 5.5], [0.001, -3.327, 5.5], [1.441, -10.809, 5.5], [-4.319, -15.797, 5.5], [-1.44, -14.133, 7.651], [-2.88, -11.639, 7.651], [-4.32, -9.145, 7.651], [-0.0, -11.639, 7.651], [-1.44, -9.145, 7.651], [-2.88, -6.651, 7.651], [1.44, -9.145, 7.651], [-0.0, -6.651, 7.651], [-1.44, -4.157, 7.651], [-4.32, -14.133, 7.651], [-5.76, -11.639, 7.651], [-0.0, -1.663, 7.651], [-5.76, -6.651, 7.651], [-2.88, -14.965, 8.779], [-4.32, -12.471, 8.779], [-5.76, -9.977, 8.779], [-1.44, -12.471, 8.779], [-2.88, -9.977, 8.779], [-4.32, -7.482, 8.779], [-0.0, -9.977, 8.779], [-1.44, -7.482, 8.779], [-2.88, -4.988, 8.779], [1.44, -7.482, 8.779], [-0.0, -4.988, 8.779], [-1.44, -2.494, 8.779], [-0.0, -0.0, 8.779], [-2.88, -13.302, 9.905], [-4.32, -10.808, 9.905], [-5.76, -8.314, 9.905], [-1.44, -10.808, 9.905], [-2.88, -8.314, 9.905], [-4.32, -5.82, 9.905], [0.0, -8.314, 9.905], [-1.44, -5.82, 9.905], [-2.88, -3.326, 9.905], [1.44, -5.82, 9.905], [0.0, -3.326, 9.905], [1.44, -10.808, 9.905], [-4.32, -15.796, 9.905], [-1.433, -14.141, 12.061], [-2.867, -11.651, 12.049], [-4.318, -9.142, 12.05], [0.008, -11.64, 12.057], [-1.446, -9.151, 12.057], [-2.891, -6.654, 12.061], [1.436, -9.137, 12.057], [-0.017, -6.656, 12.049], [-1.444, -4.156, 12.05], [-4.319, -14.137, 12.05], [-5.76, -11.64, 12.041], [0.003, -1.646, 12.049], [-5.758, -6.641, 12.061], [-2.876, -13.329, 14.216], [-4.293, -10.813, 14.173], [-5.74, -8.295, 14.215], [-1.434, -10.828, 14.22], [-2.886, -8.315, 14.219], [-4.322, -5.819, 14.245], [-0.024, -8.309, 14.22], [-1.468, -5.81, 14.215], [-2.878, -3.327, 14.218], [1.42, -5.842, 14.174], [-0.012, -3.298, 14.172], [1.453, -10.789, 14.219], [-4.321, -15.791, 14.219], [-2.908, -14.977, 15.385], [-4.324, -12.508, 15.29], [-5.728, -9.963, 15.29], [-1.43, -12.477, 15.357], [-2.873, -10.02, 15.324], [-4.298, -7.499, 15.386], [-0.002, -9.975, 15.341], [-1.456, -7.488, 15.357], [-2.88, -4.958, 15.385], [1.395, -7.468, 15.326], [-0.032, -4.967, 15.29], [-1.408, -2.463, 15.323], [2.88, -9.962, 15.358], [-1.478, -14.129, 16.483], [-2.91, -11.715, 16.471], [-4.274, -9.201, 16.473], [0.05, -11.647, 16.441], [-1.477, -9.185, 16.442], [-2.862, -6.62, 16.483], [1.422, -9.096, 16.444], [-0.056, -6.589, 16.47], [-1.419, -4.086, 16.471], [-4.392, -14.149, 16.474], [-5.761, -11.641, 16.275], [0.08, -1.65, 16.467], [-5.746, -6.683, 16.483], [-5.252, -19.677, 18.715], [-9.401, -15.413, 18.666], [-3.321, -13.454, 18.711], [-4.331, -16.538, 18.668], [-5.681, -22.808, 18.711], [-2.905, -10.544, 18.718], [-2.528, -18.574, 18.707], [-6.252, -14.641, 18.724], [-7.861, -20.383, 18.665], [-7.201, -17.45, 18.854], [-1.44, -15.789, 18.871], [-5.761, -11.62, 18.829], [-8.44, -18.681, 21.141], [-2.701, -17.045, 21.132], [-6.929, -12.924, 21.13], [-7.652, -15.755, 21.14], [-1.905, -14.06, 21.131], [-3.422, -19.938, 21.13], [-5.512, -17.898, 21.141], [-6.916, -23.723, 21.132], [-4.05, -11.986, 21.128], [-3.43, -9.09, 21.111], [-4.731, -14.909, 21.114], [-6.242, -20.849, 21.113], [-6.002, -16.196, 23.472], [-7.442, -22.016, 23.472], [-4.562, -10.376, 23.472], [-6.722, -19.106, 23.472], [-0.962, -17.443, 23.472], [-5.282, -13.286, 23.472], [-8.882, -17.028, 23.472], [-3.122, -15.365, 23.472], [-4.562, -21.184, 23.472], [-3.842, -18.275, 23.472], [-8.162, -14.118, 23.472], [-2.402, -12.455, 23.472], [-5.042, -19.522, 25.827], [-9.362, -15.365, 25.827], [-3.602, -13.702, 25.827], [-4.322, -16.612, 25.827], [-5.762, -22.432, 25.827], [-2.882, -10.792, 25.827], [-2.162, -18.69, 25.827], [-6.482, -14.533, 25.827], [-7.922, -20.353, 25.827], [-7.202, -17.443, 25.827], [-1.442, -15.78, 25.827], [-5.762, -11.624, 25.827]]}, "work_of_adhesion_is_capped": "The calculated work to part is larger than the metal's own work of cohesion, so the work of adhesion is the latter. The work to part is the interface's, and a margin of under about 0.1 J/m² doesn't settle which would break first.", "run_times": ["search of a film's placings with PET-MAD (152 atoms): 79 s on 16 vCPUs (AMD EPYC).", "r²SCAN+rVV10 relaxation of a slab, 5 runs (48 to 152 atoms): 39 to 242 s each on 16 vCPUs (AMD EPYC, Intel Xeon)."]}